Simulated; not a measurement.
{"formula": "ZrRu2Si2", "space_group": "I4/mmm", "property": "relaxed structure and formation energy", "method": {"name": "r²SCAN", "program": "dft", "known_error": "On alloys and other crystals with few anions or none in our tests, it missed measured formation enthalpies by 0.05 eV per atom and volumes by 1.5% on average. Its competing phases and elements may have used any of our builds. Put on one zero, their energies agreed within 0.13 meV per atom in nine of ten, but about one magnetic run in fifty ended in another state."}, "notes": ["A learned potential took the relaxation's first steps, and DFT finished it. No distortion of lower symmetry was looked for, except any that an order of spins or orbitals brings, so the crystal may be unstable against one.", "The hull is built from a list of measured and predicted phases of these elements, in the same method. Most of those were relaxed by a learned potential and then loosely by DFT, which in a few left the potential's cell as it was.", "In our tests the cohesive energies of 22 transition metals missed by 0.4 eV per atom on average, and a compound carries its elements' errors in proportion.", "The states at the Fermi level are averaged over about 0.1 eV.", "The formation energy is relative to ω-Zr (lower in r²SCAN than its usual form), hcp Ru and diamond Si.", "Our list of phases has no other structure of this formula, so none was compared."], "values": {"formation_energy_eV_per_atom": -0.837, "energy_above_hull_meV_per_atom": 26, "cohesive_energy_eV_per_atom": 6.36, "band_gap_eV": 0.0, "states_at_fermi_level_per_eV_per_atom": 0.32, "unenhanced_sommerfeld_coefficient_mJ_per_K2_per_mol_of_atoms": 0.75, "density_g_per_cm3": 7.48, "volume_Å3_per_atom": 15.51, "magnetic_order": "none", "dimensions_of_bonding": 3, "is_polar": false, "nearest_neighbours_Å": {"Ru–Si": 2.34, "Zr–Ru": 3.1}, "neighbours": {"Zr": "8 Ru at 3.10 Å and 8 Si at 3.12 Å", "Ru": "4 Si at 2.34 Å, 4 Ru at 2.88 Å and 4 Zr at 3.10 Å [distorted cuboctahedron]", "Si": "4 Ru at 2.34 Å, 1 Si at 2.37 Å and 4 Zr at 3.12 Å"}, "lowest_mixture_of_other_formulas": [{"formula": "ZrRuSi", "space_group": "Ima2", "share_of_atoms": 0.6, "formation_energy_eV_per_atom": -0.999, "structure_is_by_analogy": true}, {"formula": "RuSi", "space_group": "P2_13", "share_of_atoms": 0.4, "formation_energy_eV_per_atom": -0.66, "structure_is_from": "the Materials Project"}], "energy_above_that_mixture_meV_per_atom": 26}, "structure": {"cell": {"a": 4.078, "c": 9.329}, "sites": [["Zr", "2a", 0, 0, 0], ["Ru", "4d", 0, 0.5, 0.25], ["Si", "4e", 0, 0, 0.3732]], "relaxed_in": "r²SCAN", "before_relaxation": {"source": "a calculated one from the Open Quantum Materials Database", "space_group": "I4/mmm", "cell": {"a": 4.094, "c": 9.422}, "sites": [["Zr", "2a", 0, 0, 0], ["Ru", "4d", 0, 0.5, 0.25], ["Si", "4e", 0, 0, 0.3742]]}}, "notes_on_the_results": {"notes": ["The ZrRuSi in the mixture lies 10 meV per atom below a measured form, which is in space group P-62m (COD 1527597).", "The relaxed crystal is itself among the listed phases, one built by analogy.", "No lower state came from starting with parallel spins."]}, "run_times": {"relaxation_and_ground_state": ["The learned potential PET-MAD, first guess at the structure, which DFT may not use (5 atoms): 13 s on 4 vCPUs (AMD EPYC).", "r²SCAN single point, 5 runs (5 atoms): from 5 s (400 k-points, light settings) to 9 s (1,152 k-points) on 4 vCPUs (AMD EPYC), summing to 35 s.", "r²SCAN relaxation (5 atoms, 512 k-points, 5 steps): 11 s on 4 vCPUs (AMD EPYC).", "r²SCAN single point with band energies (5 atoms, 600 k-points, bands at 284 k-points): 11 s on 4 vCPUs (AMD EPYC).", "Together these used 4.7 vCPU-minutes."]}}